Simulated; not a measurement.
{"formula": "V2Co2Pd", "space_group": "P4/mbm", "property": "magnetic ordering temperature, exchange couplings and magnons", "method": {"name": "r²SCAN linear response, with a classical Monte Carlo", "program": "The DFT code and UppASD 6.0.2"}, "notes": ["The spins are turned slightly, with all the electrons free to relax, and the energy is mapped on E = −Σ J e·e over pairs of unit vectors, so a positive J favours parallel spins.", "The Curie–Weiss temperature is much rougher than an ordering temperature, and can have the wrong sign where couplings compete.", "A coupling's neighbours are the number of such pairs that an atom of its first site has, on average.", "The remaining notes are on the crystal's structure and ground state.", "r²SCAN puts the magnetic metals Cr, Fe and Co too low in energy beside many of their compounds, so one that has been made can seem unstable, most of all where that element is among its competing phases.", "r²SCAN can give a metal moments that are too large, or that the real one lacks, and can choose the wrong order."], "caution": "Some of these results are doubtful; see the notes after them.", "structure": {"cell": {"a": 6.694, "c": 2.738}, "sites": [["V", "4g", 0.1675, 0.6675, 0], ["Co", "4h", 0.3686, 0.8686, 0.5], ["Pd", "2b", 0, 0, 0.5]], "relaxed_in": "r²SCAN", "starting_structure": "a calculated one from the Alexandria database"}, "values": {"neel_temperature_K": 97, "mean_field_temperature_K": 176, "curie_weiss_temperature_K": 144, "model_keeps_the_order": true, "magnon_bandwidth_meV": 197, "fastest_magnon_speed_km_per_s": 26, "slowest_magnon_speed_km_per_s": 5.9, "mean_spins_by_hirshfeld_partitioning_μB": {"Co": 0.69}, "chief_couplings": [{"pair": "Co–Co", "distance_Å": 2.49, "neighbours": 1, "spins": "parallel", "J_meV": 2.4}, {"pair": "Co–Co", "distance_Å": 2.74, "neighbours": 2, "spins": "parallel", "J_meV": 12.0}, {"pair": "Co–Co", "distance_Å": 3.7, "neighbours": 4, "spins": "opposed", "J_meV": 1.0}, {"pair": "Co–Co", "distance_Å": 3.7, "neighbours": 2, "spins": "parallel", "J_meV": 0.2}, {"pair": "Co–Co", "distance_Å": 4.61, "neighbours": 8, "spins": "opposed", "J_meV": -1.1}, {"pair": "Co–Co", "distance_Å": 5.24, "neighbours": 2, "spins": "parallel", "J_meV": -1.1}, {"pair": "Co–Co", "distance_Å": 5.48, "neighbours": 2, "spins": "parallel", "J_meV": 6.6}]}, "ground_state": {"method": "r²SCAN", "program": "dft", "energy_above_hull_meV_per_atom": 91, "magnetic_order": "antiferromagnetic", "kind_of_order_is_decided_in_this_method": null}, "notes_on_the_results": {"notes": ["In this calculation it is a metal. The spins of Co are given the atoms' own moments, by Hirshfeld's partitioning, since the DFT code's figure for the moment that turns with each is much smaller, or of the other sign. The magnons depend on that choice, and are rough.", "All of one atom's couplings add up to: Co +45.5 meV. In such a sum each counts as positive where it favours this order. The model fades them out between 12 and 24 Å, and each sum is of the faded ones, though the chief couplings are given whole. In the model, parallel spins lie 4.2 meV per spin above this order, with the structure held.", "In the model this order is stable against every small turn, so no spiral, canting or other order lies lower.", "Moments this small change their size as they turn, which the model leaves out, so the temperatures may be wrong by a factor of two or more.", "The magnons are from linear spin-wave theory without anisotropy. The higher magnons would be broadened by the electrons' spin flips. The model holds these small moments at a fixed size, so its magnons may be far off.", "The response is on a k-mesh of 768 points, with a smearing of 0.1 eV.", "A metal's distant couplings converge slowly. In our test on 142 metals of up to 16 atoms, by the force theorem, a k-mesh 1.5 times as fine, with the couplings faded out by 36 Å, changed the mean-field temperature by a median 1%. It changed those stiffnesses and magnon speeds that we would give as values by a median 3%, and one in ten by over 14%, and it reversed the order's stability against small turns in 9 of the metals.", "The remaining notes are on the crystal's structure and ground state.", "Whether the kind of order is decided isn't given, since it didn't pass our checks."]}, "run_times": {"this_property": ["r²SCAN single point (10 atoms, 112 k-points, spin-polarised, light settings): 14 s on 4 vCPUs (AMD EPYC).", "r²SCAN single point with exchange couplings (10 atoms, 768 k-points, spin-polarised): 13 min on 16 vCPUs (Intel Xeon).", "UppASD, classical Heisenberg Monte Carlo temperature scan with the model's ground state and spin waves (4 spins and 3,754 couplings per cell, supercells of some thousands of spins): 11 min on 4 vCPUs (AMD EPYC).", "Together these used 4.1 vCPU-hours."]}}